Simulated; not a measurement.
{"formula": "Na(H3PO4)(HSO4)", "space_group": "P2_1", "property": "relaxed structure and formation energy", "method": {"name": "r²SCAN+rVV10", "program": "dft", "known_error": "On layered crystals in our tests, it missed measured formation enthalpies by 0.08 eV per atom and volumes by 1.9% on average. Its competing phases and elements may have used any of our builds. Put on one zero, their energies agreed within 0.13 meV per atom in nine of ten, but about one magnetic run in fifty ended in another state."}, "notes": ["A learned potential took the relaxation's first steps, and DFT finished it. No distortion of lower symmetry was looked for, except any that an order of spins or orbitals brings, so the crystal may be unstable against one.", "The hull is built from a list of measured and predicted phases of these elements, in the same method. Most of those were relaxed by a learned potential and then loosely by DFT, which in a few left the potential's cell as it was.", "The formation energy leaves out zero-point energy, which matters with so much hydrogen.", "A label such as H1 counts that element's sites, in the structure's order.", "Our list of phases has no other structure of this formula, so none was compared.", "The gap in r²SCAN+rVV10 is typically 20 to 30% too narrow, by our tests."], "values": {"formation_energy_eV_per_atom": -1.65, "energy_above_hull_meV_per_atom": 0, "cohesive_energy_eV_per_atom": 4.31, "band_gap_eV": 6.53, "gap_is_direct": true, "least_direct_gap_eV": 6.53, "density_g_per_cm3": 2.36, "volume_Å3_per_atom": 10.21, "magnetic_order": "none", "dimensions_of_bonding": 2, "is_polar": true, "nearest_neighbours_Å": {"H–O": 1.0, "S–O": 1.45, "P–O": 1.51, "Na–O": 2.32}, "neighbours": {"Na": "8 O at 2.32 to 2.87 Å", "H1, H2, H3 and H4": "1 O at 1.00 to 1.01 Å, facing 1 O at 1.58 to 1.65 Å (O–H···O 166 to 173°)", "P": "4 O (1 at 1.51, 2 at 1.55 and 1 at 1.57 Å)", "S": "4 O (2 at 1.45, 1 at 1.48 and 1 at 1.57 Å)", "O1": "1 H at 1.00 Å, 1 P at 1.57 Å and 2 Na at 2.62 and 2.87 Å", "O2 and O6": "1 H at 1.00 to 1.01 Å and 1 P at 1.55 Å", "O3": "1 P at 1.51 Å and 1 Na at 2.46 Å", "O4 and O5": "1 S at 1.45 Å and 2 Na at 2.32 to 2.39 Å", "O7": "1 H at 1.01 Å, 1 S at 1.57 Å and 1 Na at 2.68 Å", "O8": "1 S at 1.48 Å"}, "shortest_distances_of_other_pairs_Å": {"Na–S": 3.15, "Na–Na": 3.48}, "lowest_mixture_of_other_formulas": [{"formula": "H3PO4", "space_group": "P2_1/c", "share_of_atoms": 0.533, "formation_energy_eV_per_atom": -1.641, "structure_is_from": "the Materials Project"}, {"formula": "NaHSO4", "space_group": "P2_1/c", "share_of_atoms": 0.467, "formation_energy_eV_per_atom": -1.655, "structure_is_from": "the Materials Project"}], "energy_above_that_mixture_meV_per_atom": -2}, "structure": {"cell": {"a": 5.416, "b": 6.71, "c": 8.483, "beta": 96.43}, "sites": [["Na", "2a", 0.0133, 0, 0.4461], ["H", "2a", 0.0884, 0.6398, 0.927], ["H", "2a", 0.1552, 0.5504, 0.2476], ["H", "2a", 0.4325, 0.0427, 0.868], ["H", "2a", 0.4556, 0.516, 0.7761], ["P", "2a", 0.1235, 0.251, 0.8803], ["S", "2a", 0.4588, 0.2676, 0.3613], ["O", "2a", 0.0105, 0.6374, 0.2664], ["O", "2a", 0.0466, 0.7643, 0.9853], ["O", "2a", 0.1799, 0.4596, 0.8286], ["O", "2a", 0.2862, 0.2766, 0.4802], ["O", "2a", 0.2798, 0.7684, 0.5791], ["O", "2a", 0.3622, 0.1361, 0.9429], ["O", "2a", 0.3999, 0.0609, 0.2801], ["O", "2a", 0.3999, 0.4234, 0.2396]], "relaxed_in": "r²SCAN+rVV10", "before_relaxation": {"source": "a calculated one from the Materials Project", "space_group": "P2_1", "cell": {"a": 5.473, "b": 6.845, "c": 8.821, "beta": 95.42}, "sites": [["Na", "2a", 0.013, 0, 0.4457], ["H", "2a", 0.087, 0.6435, 0.9315], ["H", "2a", 0.154, 0.5594, 0.2492], ["H", "2a", 0.4282, 0.0536, 0.8612], ["H", "2a", 0.4517, 0.5295, 0.7781], ["P", "2a", 0.1185, 0.2591, 0.8783], ["S", "2a", 0.4586, 0.2756, 0.3614], ["O", "2a", 0.0139, 0.6517, 0.2657], ["O", "2a", 0.0518, 0.7676, 0.9898], ["O", "2a", 0.1756, 0.4669, 0.8319], ["O", "2a", 0.2797, 0.2789, 0.4745], ["O", "2a", 0.2846, 0.7736, 0.5777], ["O", "2a", 0.355, 0.1432, 0.9356], ["O", "2a", 0.4032, 0.074, 0.2772], ["O", "2a", 0.4046, 0.4341, 0.2472]]}}, "notes_on_the_results": {"notes": ["Through its 8 O, Na shares faces with 2 Na, edges with 1 P and 1 S, and corners with 1 P and 3 S. Through its 4 O, P shares an edge with 1 Na, and a corner with 1 Na. Through its 4 O, S shares an edge with 1 Na, and corners with 3 Na.", "The strongest bonds, judged by their lengths, form layers, and the shortest contact between those is H–O at 1.58 Å. Between atoms other than H it is O–O at 2.59 Å.", "The formation energy is relative to bcc Na, H₂ molecules, black P (measured enthalpies usually start from red P or else from white P, which lies higher), orthorhombic S₈ and O₂ molecules.", "The relaxed crystal is itself among the listed phases, one from the Materials Project, and the Materials Project or the COD lists a sample in its space group.", "No moments survive from a start with parallel spins.", "The band gap is direct, at Γ. The valence bands are as high at the zone-boundary point k = (0, 0, 0.5), to within 0.01 eV. Here k is in the reciprocal axes of the conventional cell."]}, "run_times": {"relaxation_and_ground_state": ["The learned potential PET-MAD, first guess at the structure, which DFT may not use (30 atoms): 23 s on 4 vCPUs (AMD EPYC).", "r²SCAN+rVV10 single point (30 atoms, 36 k-points, spin-polarised): 16 s on 16 vCPUs (AMD EPYC).", "r²SCAN+rVV10 relaxation, 2 runs (30 atoms): 21 s (126 k-points, 2 steps) and 23 s (36 k-points, 10 steps) on 16 vCPUs (AMD EPYC).", "r²SCAN+rVV10 single point with band energies, 2 runs (30 atoms, 36 k-points): 13 s (bands at 21 k-points) and 25 s (bands at 95 k-points) on 16 vCPUs (AMD EPYC).", "Together these used 28 vCPU-minutes."]}}